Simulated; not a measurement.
{"formula": "ZrRu2P2", "space_group": "I4/mmm", "property": "relaxed structure and formation energy", "method": {"name": "r²SCAN", "program": "dft", "known_error": "On compounds other than oxides and halides in our tests, it missed measured formation enthalpies by 0.06 eV per atom and volumes by 1.6% on average. Its competing phases and elements may have used any of our builds. Put on one zero, their energies agreed within 0.13 meV per atom in nine of ten, but about one magnetic run in fifty ended in another state."}, "notes": ["A learned potential took the relaxation's first steps, and DFT finished it. No distortion of lower symmetry was looked for, except any that an order of spins or orbitals brings, so the crystal may be unstable against one.", "The hull is built from a list of measured and predicted phases of these elements, in the same method. Most of those were relaxed by a learned potential and then loosely by DFT, which in a few left the potential's cell as it was.", "In our tests the cohesive energies of 22 transition metals missed by 0.4 eV per atom on average, and a compound carries its elements' errors in proportion.", "The states at the Fermi level are averaged over about 0.1 eV.", "The formation energy is relative to ω-Zr (lower in r²SCAN than its usual form), hcp Ru and black P (measured enthalpies usually start from red P or else from white P, which lies higher).", "Our list of phases has no other structure of this formula, so none was compared."], "structure": {"cell": {"a": 3.952, "c": 9.356}, "sites": [["Zr", "2a", 0, 0, 0], ["Ru", "4d", 0, 0.5, 0.25], ["P", "4e", 0, 0, 0.3809]], "relaxed_in": "r²SCAN", "before_relaxation": {"source": "a calculated one from the Alexandria database", "space_group": "I4/mmm", "cell": {"a": 3.972, "c": 9.427}, "sites": [["Zr", "2a", 0, 0, 0], ["Ru", "4d", 0, 0.5, 0.25], ["P", "4e", 0, 0, 0.3812]]}}, "values": {"formation_energy_eV_per_atom": -0.934, "energy_above_hull_meV_per_atom": 63, "cohesive_energy_eV_per_atom": 5.94, "band_gap_eV": 0.0, "states_at_fermi_level_per_eV_per_atom": 0.34, "unenhanced_sommerfeld_coefficient_mJ_per_K2_per_mol_of_atoms": 0.79, "density_g_per_cm3": 8.08, "volume_Å3_per_atom": 14.61, "magnetic_order": "none", "dimensions_of_bonding": 3, "is_polar": false, "nearest_neighbours_Å": {"P–P": 2.23, "Ru–P": 2.32, "Zr–P": 3.01}, "neighbours": {"Zr": "8 P at 3.01 Å and 8 Ru at 3.06 Å [2 more P at 3.56 Å]", "Ru": "4 P at 2.32 Å, 4 Ru at 2.79 Å and 4 Zr at 3.06 Å [RuP₄ tetrahedron, angles 106 to 116°]", "P": "1 P at 2.23 Å, 4 Ru at 2.32 Å and 4 Zr at 3.01 Å"}, "shortest_distances_of_other_pairs_Å": {"Zr–Zr": 3.95}, "lowest_mixture_of_other_formulas": [{"formula": "Zr2Ru12P7", "space_group": "P-6", "share_of_atoms": 0.663, "formation_energy_eV_per_atom": -0.795, "structure_is_by_analogy": true}, {"formula": "ZrP", "space_group": "P6_3/mmc", "share_of_atoms": 0.274, "formation_energy_eV_per_atom": -1.557, "structure_is_from": "the Materials Project"}, {"formula": "RuP2", "space_group": "Pnnm", "share_of_atoms": 0.063, "formation_energy_eV_per_atom": -0.69, "structure_is_from": "the Materials Project"}], "energy_above_that_mixture_meV_per_atom": 63}, "notes_on_the_results": {"notes": ["Through its 8 P, Zr shares faces with 4 Zr, edges with 4 Zr and 8 Ru, and corners with 16 Ru. Through its 4 P, Ru shares edges with 4 Zr and 4 Ru, and corners with 8 Zr and 4 Ru (Ru–P–Ru 116°).", "No lower state came from starting with parallel or opposed spins."]}, "run_times": {"relaxation_and_ground_state": ["The learned potential PET-MAD, first guess at the structure, which DFT may not use (5 atoms): 9 s on 4 vCPUs (Intel Xeon).", "r²SCAN single point, 8 runs: from 6 s (5 atoms, 128 k-points, spin-polarised) to 31 s (10 atoms, 256 k-points, spin-polarised, light settings) on 4 vCPUs (Intel Xeon), summing to 94 s.", "r²SCAN single point (10 atoms, 256 k-points, spin-polarised, light settings): 15 s on 16 vCPUs (Intel Xeon).", "r²SCAN relaxation (5 atoms, 512 k-points, 5 steps): 13 s on 4 vCPUs (Intel Xeon).", "r²SCAN single point with band energies (5 atoms, 600 k-points, bands at 284 k-points): 19 s on 4 vCPUs (Intel Xeon).", "Together these used 13 vCPU-minutes."]}}